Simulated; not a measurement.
{"formula": "LiTlYBr5", "space_group": "C2/c", "property": "Bader charges", "method": {"name": "r²SCAN+rVV10, with Bader's analysis of the density", "program": "our DFT code", "known_error": "In our tests on over 100 crystals, our DFT code's and VASP's mean charges of an element differed by 0.01 e in the median, and by about 0.3 e at most, in perchlorates, where our DFT code's match a calculation with all the electrons."}, "notes": ["A Bader charge is not an oxidation state: in a salt it's usually smaller, and in an alloy it also counts how the atoms share the space.", "Our own script averages the atoms' charges, and gives any maximum of the density on a bond between two like atoms of a non-metal or metalloid to those atoms.", "The values leave out spin–orbit coupling.", "The remaining notes are on the crystal's structure and ground state.", "The gap of a halide in r²SCAN+rVV10 is typically 25 to 35% too narrow, by our tests.", "With spin–orbit coupling a gap in r²SCAN+rVV10 is usually too narrow, so it needn't be nearer the real one than the gap without."], "values": {"mean_charges_e": {"Li": 0.9, "Tl": 0.73, "Y": 2.1, "Br": -0.75}, "mean_basin_volumes_Å3": {"Li": 3.9, "Tl": 33.8, "Y": 14.7, "Br": 41.3}}, "structure": {"cell": {"a": 8.885, "b": 12.352, "c": 10.121, "beta": 110.23}, "sites": [["Li", "4e", 0, 0.3149, 0.25], ["Tl", "4e", 0, 0.6335, 0.25], ["Y", "4a", 0, 0, 0], ["Br", "4e", 0, 0.9056, 0.25], ["Br", "8f", 0.1239, 0.1984, 0.1164], ["Br", "8f", 0.1867, 0.428, 0.4525]], "relaxed_in": "r²SCAN+rVV10", "starting_structure": "a calculated one from the Alexandria database"}, "ground_state": {"method": "r²SCAN+rVV10", "program": "our DFT code", "energy_above_hull_meV_per_atom": 44, "magnetic_order": "none"}, "run_times": {"this_property": ["Our DFT code, r²SCAN+rVV10 single point with Bader charges (16 atoms, 84 k-points): 15 s on 16 vCPUs (Intel Xeon)."]}}